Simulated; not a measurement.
{"formula": "BaCu2Se3", "space_group": "P2_1/m", "property": "Bader charges", "method": {"name": "r²SCAN, with Bader's analysis of the density", "program": "our DFT code", "known_error": "In our tests on over 100 crystals, our DFT code's and VASP's mean charges of an element differed by 0.01 e in the median, and by about 0.3 e at most, in perchlorates, where our DFT code's match a calculation with all the electrons."}, "notes": ["Sites are numbered by element in the order of the structure's list, and are given only where an element's atoms differ by 0.05 e or more.", "A Bader charge is not an oxidation state: in a salt it's usually smaller, and in an alloy it also counts how the atoms share the space.", "Our own script averages the atoms' charges, and gives any maximum of the density on a bond between two like atoms of a non-metal or metalloid to those atoms.", "Electrons between the atoms, as in an electride, count as an atom's unless the density has a maximum there."], "structure": {"cell": {"a": 4.634, "b": 4.766, "c": 13.016, "beta": 96.57}, "sites": [["Ba", "2e", 0.151, 0.25, 0.2901], ["Cu", "2e", 0.1769, 0.25, 0.9154], ["Cu", "2e", 0.269, 0.25, 0.568], ["Se", "2e", 0.3826, 0.25, 0.7579], ["Se", "2e", 0.7482, 0.25, 0.4992], ["Se", "2e", 0.8643, 0.25, 0.0449]], "relaxed_in": "r²SCAN", "starting_structure": "a calculated one from the Alexandria database"}, "values": {"mean_charges_e": {"Ba": 1.47, "Cu": 0.45, "Se": -0.79}, "charges_of_unlike_sites_e": {"Cu1": 0.49, "Cu2": 0.42, "Se1": -1.08, "Se2": -0.75, "Se3": -0.55}, "mean_basin_volumes_Å3": {"Ba": 26.9, "Cu": 14.0, "Se": 29.3}}, "ground_state": {"method": "r²SCAN", "program": "our DFT code", "energy_above_hull_meV_per_atom": 50, "magnetic_order": "none"}, "run_times": {"this_property": ["Our DFT code, r²SCAN single point with Bader charges (12 atoms, 324 k-points): 24 s on 16 vCPUs (AMD EPYC)."]}}